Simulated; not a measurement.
{"series": "A molecule breaks one of a surface atom's bonds (the etchant: HCl; the proton's relay: none; the surface: Si(100)-(2×1), with one H on each dimer atom; the site: 1; the bond: to *Si (a back bond); the atom's end groups: H; the atom's bonds to the solid: 3)", "what_changes": "the strain, in %", "about": "These values are gathered from the members' own records, and the series may have further members that aren't given here. A pair of members is compared in the methods that have both. The methods disagree on it if two put it in opposite orders, each by more than any stated margin, and it's otherwise too close to tell if one is within that margin. Signs are counted likewise. A percentage is null where the mean size is within the margin. Agreement between methods doesn't show that they're right.", "quantities": [{"quantity": "the adsorption energy, in eV", "methods_and_checks": [{"for": ["-2"], "about": "Plane-wave PAW DFT on slabs in VASP 6.6.1, with no zero-point terms. A learned potential proposed the structures, r²SCAN+rVV10 converged them, and any other method is a single point on those. Where 17 saddles from the same search were set against experiments, mostly for small molecules on silicon and metals, r²SCAN+rVV10's energy from the gas was off by 0.38 eV on average (70% of their mean size), and too low in 16. Against seven measured activation energies of eliminations from silanes, halodisilanes and germanes in the gas, r²SCAN+rVV10 with zero-point terms was off by 0.18 eV on average (8%), and missed our mark on the changes between like reactions (0.28 eV off, or about 100% of their mean size). On those molecules ωB97M-V (7%) and CCSD(T) (5%) met our marks. The highest step of one atom's removal didn't predict the measured activation energies of eight whole etches of Si and SiO₂, and missed our mark. Three of those, all by halogens or their atoms, had a stage for which no path to a stable product was found, and the other five were off by 0.8 eV on average (about 80%). These checks, and any counts of repeated searches, are from calculations in our DFT code, another code. The quickest 26 of 28 steps that were searched afresh in both codes had the same sort of outcome, though in one a search found only a part of the path. Their r²SCAN+rVV10 barriers and other energies differed by a mean 0.018 eV (under 2%), and by at most 0.05 eV but for two reaction energies (0.13 and 0.28 eV), whose searches probably found different products. The other 2 weren't compared. RPBE has no dispersion term, so can put a state that dispersion binds, as it does a large adsorbed molecule, far too high. The methods' agreement is therefore also counted without it."}, {"for": ["2"], "about": "Plane-wave PAW DFT on slabs in VASP 6.6.1, with no zero-point terms. A learned potential proposed the structures, r²SCAN+rVV10 converged them, and any other method is a single point on those. Where 17 saddles from the same search were set against experiments, mostly for small molecules on silicon and metals, r²SCAN+rVV10's energy from the gas was off by 0.38 eV on average (70% of their mean size), and too low in 16. Against seven measured activation energies of eliminations from silanes, halodisilanes and germanes in the gas, r²SCAN+rVV10 with zero-point terms was off by 0.18 eV on average (8%), and missed our mark on the changes between like reactions (0.28 eV off, or about 100% of their mean size). On those molecules ωB97M-V (7%) and CCSD(T) (5%) met our marks. The highest step of one atom's removal didn't predict the measured activation energies of eight whole etches of Si and SiO₂, and missed our mark. Three of those, all by halogens or their atoms, had a stage for which no path to a stable product was found, and the other five were off by 0.8 eV on average (about 80%). These checks, and any counts of repeated searches, are from calculations in our DFT code, another code. The quickest 26 of 28 steps that were searched afresh in both codes had the same sort of outcome, though in one a search found only a part of the path. Their r²SCAN+rVV10 barriers and other energies differed by a mean 0.018 eV (under 2%), and by at most 0.05 eV but for two reaction energies (0.13 and 0.28 eV), whose searches probably found different products. The other 2 weren't compared. RPBE has no dispersion term, so can put a state that dispersion binds, as it does a large adsorbed molecule, far too high. The methods' agreement is therefore also counted without it. A value “on a cluster” is a hybrid's on the slab, corrected to the named method on a cluster that is cut from it, and so isn't independent of that hybrid's."}], "members": [{"member": "-2", "note": "Its own record lists a doubt.", "r²SCAN+rVV10": -0.15, "HSE06-D3(BJ)": -0.21, "rev-vdW-DF2": -0.17, "RPBE": 0.1}, {"member": "2", "note": "Its own record lists a doubt.", "r²SCAN+rVV10": -0.2, "CCSD(T) on a cluster": -0.19, "HSE06-D3(BJ)": -0.24, "rev-vdW-DF2": -0.21, "RPBE": 0.15, "ωB97M-V on a cluster": -0.21}], "agreement": {"margin": 0.03, "all methods but RPBE and CCSD(T) on a cluster and ωB97M-V on a cluster": {"on_each_member's_sign": {"agree": 2, "disagree": 0}, "on_each_pair's_order": {"agree": 0, "disagree": 0, "too_close_to_tell": 1}}, "all methods": {"on_each_member's_sign": {"agree": 0, "disagree": 2}, "on_each_pair's_order": {"agree": 0, "disagree": 1}}, "HSE06-D3(BJ) against r²SCAN+rVV10": {"on_each_member's_sign": {"agree": 2, "disagree": 0}, "on_each_pair's_order": {"agree": 0, "disagree": 0, "too_close_to_tell": 1}, "mean_difference": -0.05, "mean_absolute_difference_as_percent_of_the_mean_size": 28.6, "mean_absolute_difference_in_changes_between_members_as_percent_of_their_mean_size": 40.0}, "rev-vdW-DF2 against r²SCAN+rVV10": {"on_each_member's_sign": {"agree": 2, "disagree": 0}, "on_each_pair's_order": {"agree": 1, "disagree": 0}, "mean_difference": -0.015, "mean_absolute_difference_as_percent_of_the_mean_size": 8.6, "mean_absolute_difference_in_changes_between_members_as_percent_of_their_mean_size": 20.0}, "RPBE against r²SCAN+rVV10": {"on_each_member's_sign": {"agree": 0, "disagree": 2}, "on_each_pair's_order": {"agree": 0, "disagree": 1}, "mean_difference": 0.3, "mean_absolute_difference_as_percent_of_the_mean_size": 171.4, "mean_absolute_difference_in_changes_between_members_as_percent_of_their_mean_size": 200.0}}}, {"quantity": "the reaction energy, in eV", "methods_and_checks": [{"for": ["-2"], "about": "Plane-wave PAW DFT on slabs in VASP 6.6.1, with no zero-point terms. A learned potential proposed the structures, r²SCAN+rVV10 converged them, and any other method is a single point on those. Where 17 saddles from the same search were set against experiments, mostly for small molecules on silicon and metals, r²SCAN+rVV10's energy from the gas was off by 0.38 eV on average (70% of their mean size), and too low in 16. Against seven measured activation energies of eliminations from silanes, halodisilanes and germanes in the gas, r²SCAN+rVV10 with zero-point terms was off by 0.18 eV on average (8%), and missed our mark on the changes between like reactions (0.28 eV off, or about 100% of their mean size). On those molecules ωB97M-V (7%) and CCSD(T) (5%) met our marks. The highest step of one atom's removal didn't predict the measured activation energies of eight whole etches of Si and SiO₂, and missed our mark. Three of those, all by halogens or their atoms, had a stage for which no path to a stable product was found, and the other five were off by 0.8 eV on average (about 80%). These checks, and any counts of repeated searches, are from calculations in our DFT code, another code. The quickest 26 of 28 steps that were searched afresh in both codes had the same sort of outcome, though in one a search found only a part of the path. Their r²SCAN+rVV10 barriers and other energies differed by a mean 0.018 eV (under 2%), and by at most 0.05 eV but for two reaction energies (0.13 and 0.28 eV), whose searches probably found different products. The other 2 weren't compared. RPBE has no dispersion term, so can put a state that dispersion binds, as it does a large adsorbed molecule, far too high. The methods' agreement is therefore also counted without it."}, {"for": ["2"], "about": "Plane-wave PAW DFT on slabs in VASP 6.6.1, with no zero-point terms. A learned potential proposed the structures, r²SCAN+rVV10 converged them, and any other method is a single point on those. Where 17 saddles from the same search were set against experiments, mostly for small molecules on silicon and metals, r²SCAN+rVV10's energy from the gas was off by 0.38 eV on average (70% of their mean size), and too low in 16. Against seven measured activation energies of eliminations from silanes, halodisilanes and germanes in the gas, r²SCAN+rVV10 with zero-point terms was off by 0.18 eV on average (8%), and missed our mark on the changes between like reactions (0.28 eV off, or about 100% of their mean size). On those molecules ωB97M-V (7%) and CCSD(T) (5%) met our marks. The highest step of one atom's removal didn't predict the measured activation energies of eight whole etches of Si and SiO₂, and missed our mark. Three of those, all by halogens or their atoms, had a stage for which no path to a stable product was found, and the other five were off by 0.8 eV on average (about 80%). These checks, and any counts of repeated searches, are from calculations in our DFT code, another code. The quickest 26 of 28 steps that were searched afresh in both codes had the same sort of outcome, though in one a search found only a part of the path. Their r²SCAN+rVV10 barriers and other energies differed by a mean 0.018 eV (under 2%), and by at most 0.05 eV but for two reaction energies (0.13 and 0.28 eV), whose searches probably found different products. The other 2 weren't compared. RPBE has no dispersion term, so can put a state that dispersion binds, as it does a large adsorbed molecule, far too high. The methods' agreement is therefore also counted without it. A value “on a cluster” is a hybrid's on the slab, corrected to the named method on a cluster that is cut from it, and so isn't independent of that hybrid's."}], "members": [{"member": "-2", "note": "Its own record lists a doubt. It's to the lowest product found. The first search's product gives -0.13 eV in r²SCAN+rVV10. ", "r²SCAN+rVV10": -0.19, "HSE06-D3(BJ)": -0.15, "rev-vdW-DF2": -0.19, "RPBE": 0.27}, {"member": "2", "note": "Its own record lists a doubt.", "r²SCAN+rVV10": -0.32, "CCSD(T) on a cluster": -0.27, "HSE06-D3(BJ)": -0.29, "rev-vdW-DF2": -0.28, "RPBE": 0.13, "ωB97M-V on a cluster": -0.39}], "agreement": {"margin": 0.03, "all methods but RPBE and CCSD(T) on a cluster and ωB97M-V on a cluster": {"on_each_member's_sign": {"agree": 2, "disagree": 0}, "on_each_pair's_order": {"agree": 1, "disagree": 0}}, "all methods": {"on_each_member's_sign": {"agree": 0, "disagree": 2}, "on_each_pair's_order": {"agree": 1, "disagree": 0}}, "HSE06-D3(BJ) against r²SCAN+rVV10": {"on_each_member's_sign": {"agree": 2, "disagree": 0}, "on_each_pair's_order": {"agree": 1, "disagree": 0}, "mean_difference": 0.035, "mean_absolute_difference_as_percent_of_the_mean_size": 13.7, "mean_absolute_difference_in_changes_between_members_as_percent_of_their_mean_size": 7.7}, "rev-vdW-DF2 against r²SCAN+rVV10": {"on_each_member's_sign": {"agree": 2, "disagree": 0}, "on_each_pair's_order": {"agree": 1, "disagree": 0}, "mean_difference": 0.02, "mean_absolute_difference_as_percent_of_the_mean_size": 7.8, "mean_absolute_difference_in_changes_between_members_as_percent_of_their_mean_size": 30.8}, "RPBE against r²SCAN+rVV10": {"on_each_member's_sign": {"agree": 0, "disagree": 2}, "on_each_pair's_order": {"agree": 1, "disagree": 0}, "mean_difference": 0.455, "mean_absolute_difference_as_percent_of_the_mean_size": 178.4, "mean_absolute_difference_in_changes_between_members_as_percent_of_their_mean_size": 7.7}}}]}